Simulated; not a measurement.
{"formula": "LaTe2O5Br", "space_group": "I4/mmm", "property": "electric field gradients and quadrupole couplings", "method": {"name": "r²SCAN+rVV10", "program": "dft", "known_error": "In our tests on 74 crystals, 83 quadrupole couplings of various elements lay typically 10% from the measured ones, and within 25% four times in five, though small ones can be far off."}, "notes": ["The gradients are for atoms at rest. Vzz is the tensor's principal value of largest size. A coupling is the size of eQVzz/h, for the isotope's tabulated quadrupole moment Q (Stone, IAEA, INDC(NDS)-0833, 2021). A site's number counts its element's sites in the structure's order.", "Spin–orbit coupling is left out, which can move the gradients at and beside Te. In our tests it moved some heavy elements' by next to nothing, and Bi's in Bi₂Se₃ by over half.", "The remaining notes are on the crystal's structure and ground state.", "The gap in r²SCAN+rVV10 is typically 20 to 30% too narrow, by our tests.", "With spin–orbit coupling a gap in r²SCAN+rVV10 is usually too narrow, so it needn't be nearer the real one than the gap without."], "values": {"sites": {"La": {"Vzz_1e21_V_per_m2": -4.33, "asymmetry": 0.0, "isotope": "139La", "quadrupole_coupling_size_MHz": 21.6, "highest_NQR_line_MHz": 4.62}, "Te1": {"Vzz_1e21_V_per_m2": -35.2, "asymmetry": 0.0}, "Te2": {"Vzz_1e21_V_per_m2": -53.7, "asymmetry": 0.0}, "Br": {"Vzz_1e21_V_per_m2": -6.44, "asymmetry": 0.43, "Vzz_axis": "at right angles to c", "isotope": "79Br", "quadrupole_coupling_size_MHz": 48.1, "highest_NQR_line_MHz": 24.8}, "O1": {"Vzz_1e21_V_per_m2": 10.4, "asymmetry": 0.0, "isotope": "17O", "quadrupole_coupling_size_MHz": 6.43, "highest_NQR_line_MHz": 1.93}, "O2": {"Vzz_1e21_V_per_m2": 10.4, "asymmetry": 0.58, "isotope": "17O", "quadrupole_coupling_size_MHz": 6.45, "highest_NQR_line_MHz": 1.83}}}, "structure": {"cell": {"a": 5.41, "c": 18.798}, "sites": [["La", "4d", 0, 0.5, 0.25], ["Te", "4e", 0, 0, 0.1039], ["Te", "4e", 0, 0, 0.3738], ["Br", "4c", 0, 0.5, 0], ["O", "4e", 0, 0, 0.2711], ["O", "16m", 0.2328, 0.2328, 0.1549]], "relaxed_in": "r²SCAN+rVV10", "starting_structure": "a guess, made by putting other elements into another crystal's structure, and relaxing or resizing it with learned potentials"}, "ground_state": {"method": "r²SCAN+rVV10", "program": "dft", "energy_above_hull_meV_per_atom": 0, "magnetic_order": "none"}, "notes_on_the_results": {"notes": ["By Löwdin's projections, Br's p orbital along the axis of Vzz holds 1.91 electrons, and the two across it 1.85 each on average. These counts move charge from anions to cations, so they compare only between sites with like neighbours, and to about 0.03 electron. In our tests an imbalance of under 0.2 electron followed the gradient poorly."]}, "run_times": {"this_property": ["r²SCAN+rVV10 single point with electric field gradients (18 atoms, 147 k-points): 26 s on 4 vCPUs (Intel Xeon).", "r²SCAN+rVV10 single point (18 atoms, 147 k-points): 29 s on 4 vCPUs (Intel Xeon).", "Together these used 3.7 vCPU-minutes."]}}